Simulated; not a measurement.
{"formula": "CsPdTc2O8", "space_group": "C2/m", "property": "band gap", "method": {"name": "HSE06, without phonons or spin–orbit coupling", "program": "dft", "known_error": "In our one test on a magnet of a 4d or 5d metal HSE06's gap was about 2 eV wider than the measured one, and in 44 magnetic insulators of 3d metals it missed by 0.7 eV on average."}, "notes": ["The least direct gap is taken within one spin.", "HSE06's band edges were sought on its k-mesh, at points where the ground state's bands lie at or near their edges, and where its own levels pointed to a narrower gap. So a place that symmetry doesn't fix is usually taken from those bands, and is only rough.", "Coordinates of k are in the reciprocal axes of the conventional cell.", "The remaining notes are on the crystal's structure and ground state.", "r²SCAN can choose the wrong magnetic order, or give one to a crystal that really has none."], "caution": "Some of these results are doubtful; see the notes after them.", "structure": {"cell": {"a": 8.609, "b": 6.208, "c": 8.425, "beta": 100.83}, "sites": [["Cs", "2a", 0, 0, 0], ["Pd", "2c", 0, 0, 0.5], ["Tc", "4i", 0.3986, 0, 0.7012], ["O", "4i", 0.2447, 0, 0.5344], ["O", "4i", 0.3275, 0, 0.8784], ["O", "8j", -0.0118, 0.272, 0.308]], "relaxed_in": "r²SCAN", "starting_structure": "a calculated one from the Alexandria database"}, "values": {"band_gap_eV": 1.22, "gap_type": "indirect, but nearly direct", "valence_top_at": "zone-boundary point k = (0.5, 0.5, −0.5)", "conduction_bottom_at": "near k = (0, 0.46, 0)", "least_direct_gap_eV": 1.25, "least_direct_gap_at": "near k = (0, 0.5, 0)", "sizes_of_the_largest_moments_within_atomic_spheres_μB": {"Pd": 0.66}}, "ground_state": {"method": "r²SCAN", "program": "dft", "energy_above_hull_meV_per_atom": 52, "band_gap_eV": 0.18, "magnetic_order": "ferromagnetic", "kind_of_order_is_decided_in_this_method": false}, "notes_on_the_results": {"notes": ["Both edges belong to the minority spin.", "HSE06 can hold up moments and open a false gap in a compound of a 4d or 5d metal that is really a metal, as many ruthenates and molybdates are.", "The remaining notes are on the crystal's structure and ground state.", "The magnetic order is undecided, since the lowest states are too close to rank with confidence.", "The gap depends on the order: in r²SCAN and on the same k-points, another state, with opposed spins and no net moment, has a gap that is 0.17 eV wider."]}, "run_times": {"this_property": ["HSE06 single point with band energies, 3 runs (12 atoms, 30 k-points, spin-polarised): from 34 s (bands at 7 k-points) to 73 s (bands at 14 k-points) on 16 vCPUs (Intel Xeon), summing to 2.4 min."]}}